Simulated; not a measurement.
{"formula": "La2Ir", "space_group": "Cmc2_1", "property": "Bader charges", "method": {"name": "r²SCAN, with Bader's analysis of the density", "program": "our DFT code", "known_error": "In our tests on over 100 crystals, our DFT code's and VASP's mean charges of an element differed by 0.01 e in the median, and by about 0.3 e at most, in perchlorates, where our DFT code's match a calculation with all the electrons."}, "notes": ["Sites are numbered by element in the order of the structure's list, and are given only where an element's atoms differ by 0.05 e or more.", "A Bader charge is not an oxidation state: in a salt it's usually smaller, and in an alloy it also counts how the atoms share the space.", "Our own script averages the atoms' charges, and gives any maximum of the density on a bond between two like atoms of a non-metal or metalloid to those atoms.", "Electrons between the atoms, as in an electride, count as an atom's unless the density has a maximum there.", "The values leave out spin–orbit coupling."], "caution": "The crystal's structure or ground state is in some doubt; see the notes after the results.", "values": {"mean_charges_e": {"La": 1.05, "Ir": -2.09}, "charges_of_unlike_sites_e": {"La1": 0.99, "La2": 1.11}, "mean_basin_volumes_Å3": {"La": 26.8, "Ir": 34.3}}, "structure": {"cell": {"a": 3.992, "b": 12.586, "c": 7}, "sites": [["La", "4a", 0, 0.0011, 0], ["La", "4a", 0, 0.2754, 0.2628], ["Ir", "4a", 0, 0.3792, 0.7231]], "relaxed_in": "r²SCAN", "starting_structure": "a calculated one from the Alexandria database"}, "ground_state": {"method": "r²SCAN", "program": "our DFT code", "energy_above_hull_meV_per_atom": 45, "magnetic_order": "none"}, "notes_on_the_results": {"notes": ["The remaining notes are on the crystal's structure and ground state.", "The crystal's relaxation began in space group Cm with 6 atoms in the primitive cell, and ended within 0.03 Å of the higher symmetry of space group Cmc2_1.", "The crystal lies 45 meV per atom above another structure of this formula, one from Alexandria in space group Pnma."]}, "run_times": {"this_property": ["Our DFT code, r²SCAN single point with Bader charges (6 atoms, 540 k-points): 80 s on 4 vCPUs (Intel Xeon)."]}}